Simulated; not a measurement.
{"formula": "AgNi(SO4)2", "space_group": "C2/m", "property": "effective masses", "method": {"name": "r²SCAN+U without spin–orbit coupling or phonons, as the bare bands' conductivity masses, averaged over each edge's carriers at 300 K", "program": "The DFT code and BoltzTraP2 26.3.1", "known_error": "We have no test on magnets, whose masses depend strongly on the functional and the U."}, "notes": ["A carrier's mass is the harmonic mean over directions.", "The distance to the next band is the least at one k-point, among the states within 0.1 eV of the edge.", "The moments are held in their order, which a real crystal may have lost at 300 K. Another order, even of nearly the same energy, can halve or double a heavy mass.", "These masses can depend strongly on the U, and with the same U two codes differed by a quarter in one of our tests. Real carriers in such a crystal may hop as small polarons, which are left out.", "The remaining notes are on the crystal's structure and ground state.", "r²SCAN+U can choose the wrong magnetic order, or give one to a crystal that really has none."], "caution": "Some of these results are doubtful; see the notes after them.", "values": {"electron_mass_mₑ": 1.7, "electron_masses_by_direction_mₑ": {"along b": 1.2, "normal to the bc plane": 1.2, "along c": 15}, "electron_density_of_states_mass_mₑ": 2.4, "effective_density_of_conduction_states_at_300_K_per_cm3": 9.6e+19, "distance_to_the_next_conduction_band_of_its_spin_eV": 3.59, "hole_mass_mₑ": 1.5, "hole_masses_by_direction_mₑ": {"along b": 1.1, "at 13° from the normal to the ab plane": 1.6, "at 13° from a": 2.2}, "hole_density_of_states_mass_mₑ": 1.6, "effective_density_of_valence_states_at_300_K_per_cm3": 4.9e+19, "distance_to_the_next_valence_band_of_its_spin_eV": 0.16}, "structure": {"cell": {"a": 8.042, "b": 5.249, "c": 6.852, "beta": 93.12}, "sites": [["Ag", "2a", 0, 0, 0], ["Ni", "2c", 0, 0, 0.5], ["S", "4i", 0.3484, 0, 0.272], ["O", "4i", 0.2405, 0, 0.4352], ["O", "4i", 0.2583, 0, 0.0776], ["O", "8j", 0.0428, 0.2691, 0.7188]], "relaxed_in": "r²SCAN+U (U = 2.4 eV on Ni)", "starting_structure": "a calculated one, made by putting other elements into a structure from the Materials Project or the Crystallography Open Database and relaxing it with the learned potential PET-OMat"}, "ground_state": {"method": "r²SCAN+U", "program": "dft", "energy_above_hull_meV_per_atom": 7, "magnetic_order": "antiferromagnetic"}, "notes_on_the_results": {"notes": ["The gap of these bands, 0.16 eV, is well under HSE06's, 1.31, but HSE06 can overstate the gaps of such compounds, so either may be the nearer.", "The real crystal may be a metal, without these band edges.", "The magnetic cell is twice as large as the crystal's primitive cell. That folds the bands, so the next band can be the same one, brought from another wavevector.", "The remaining notes are on the crystal's structure and ground state.", "The crystal lies 7 meV per atom above another structure of this formula, one from our own calculations in space group P-1.", "The crystal has moments on Ag, which has no U, and in our tests on such compounds so narrow a gap in r²SCAN+U was typically a seventh of HSE06's."]}, "run_times": {"this_property": ["r²SCAN+U single point with band energies, 5 runs (24 atoms, 300 k-points, spin-polarised): from 27 s (bands at 56 k-points) to 57 s (bands at 320 k-points) on 16 vCPUs (AMD EPYC), summing to 3.9 min.", "BoltzTraP2, band interpolation and Boltzmann transport (24 atoms, 8 bands, 560 irreducible k-points): 8 s on 4 vCPUs (AMD EPYC).", "Together these used 63 vCPU-minutes."]}}